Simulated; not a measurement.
{"formula": "BaAgZnSn2", "space_group": "I-4m2", "property": "optical response and colour of a metal", "method": {"name": "r²SCAN", "program": "dft", "known_error": "In our tests on 21 metals, its reflectance near 633 nm missed the measured one by 4 percentage points in the median, but by 19 to 28 in copper, TiN and AuAl₂, and in an earlier test by 38 in VN."}, "notes": ["The spectrum is that of independent particles, without local fields or spin–orbit coupling. The free electrons' damping isn't calculated, but taken as 0.1 eV. The transitions between bands are smeared by 0.1 eV, and their lifetimes, which would smooth peaks and dips, are left out.", "A reflectance is a flat surface's at normal incidence, and the colour is that of its mirror reflection in daylight. They and ε are means over polarisations. The film is free-standing and has that mean ε, and the sunlight is AM1.5G. The sphere is far smaller than the wavelength, and a value for a range is a mean over photon energy.", "r²SCAN puts the filled d bands of Ag too high, so any transitions from them begin too low, in a true metal by some tenths of an eV.", "The lowest plasmon is taken as the first energy at which ε₁ rises through zero with an ε₂ under 2, or under 5 if that zero is sharp. The strongest peak of energy loss can lie far higher. Over 8 eV ε₁ often grazes zero, so the plasmon can be many eV wide, and another zero could have counted. Its energy hasn't been tested against measurement."], "values": {"unscreened_plasma_energy_of_free_electrons_eV": 4.37, "least_unscreened_plasma_energy_over_polarisations_eV": 3.91, "polarisation_of_plasmon_and_onset": "across c", "lowest_plasmon_eV": 11.14, "interband_onset_eV": null, "reflectance_percent": {"450 nm": 55, "550 nm": 53, "633 nm": 48, "650 nm": 48}, "permittivity_at_633_nm": {"ε1": 6.1, "ε2": 17}, "interband_ε2": {"0.5 eV": 28, "0.75 eV": 15, "1 eV": 12, "1.25 eV": 17, "1.5 eV": 17, "2 eV": 17, "3 eV": 14, "5 eV": 5.9}, "colour_CIELAB": {"L*": 78, "a*": -3, "b*": -3, "C*": 4}, "sunlight_absorbed_by_an_opaque_piece_percent": 47, "daylight_through_a_10_nm_film_percent": 22, "width_of_hyperbolic_range_eV": 0.0, "absorption_of_a_small_sphere_in_water_um2_per_um3": {"400 to 700 nm": 13, "700 to 1350 nm": 7.3}, "mean_interband_ε2_from_800_to_2500_nm": 16}, "structure": {"cell": {"a": 4.783, "c": 11.577}, "sites": [["Ba", "2a", 0, 0, 0], ["Ag", "2c", 0, 0.5, 0.25], ["Zn", "2d", 0, 0.5, 0.75], ["Sn", "4e", 0, 0, 0.3745]], "relaxed_in": "r²SCAN", "starting_structure": "a calculated one from the Open Quantum Materials Database"}, "ground_state": {"method": "r²SCAN", "program": "dft", "energy_above_hull_meV_per_atom": 9, "magnetic_order": "none"}, "notes_on_the_results": {"notes": ["The free electrons' plasma energy is 4.37 eV (4.6 across c and 3.9 along c). The plasmon is given for light polarised across c, where the crystal conducts best. That polarisation's ε₁ first rises through zero at 1.17 eV, but with an ε₂ of 9.3 that is too damped to count as a plasmon. The lowest zero that is sharp, or has little loss, is the plasmon at 11.14 eV.", "Up to 8 eV, the mean ε₂ of the transitions between bands has a local peak of 23 at 2.4 eV. For light polarised across c, the ε₂ of the transitions between bands is already over 1 at 0.3 eV, the lowest energy that is looked at, so no onset is given. A clear window, in which it stays under 1 just above the plasmon, is looked for only where the plasmon lies under 5 eV.", "At 633 nm, by axis, ε is 11 + 15i across c and −3.0 + 22i along c. Depending on the polarisation, it reflects 43% across c and 58% along c, a contrast of 14 points by the unrounded values.", "Between 0.5 and 5 eV, a small sphere of it in water absorbs with its most prominent peak at 1.10 eV, where its cross-section for each volume is 9.4 μm² per μm³ and ε is −2.5 + 9.1i for the polarisation that absorbs most. By 5 eV that cross-section has risen further, to 90. The sphere's plasmon needs ε₁ near −3.5 and a small ε₂.", "From 1.56 eV to 2.51 eV, ε₁ is negative for one polarisation and positive for another, and that is the widest of several such stretches. But to count as hyperbolic it has to be larger in size than ε₂ in both, and no such range is 0.05 eV wide. Within that stretch it comes nearest at 2.34 eV, where ε is 6.2 + 25i across c and −4.4 + 18i along c."]}, "run_times": {"this_property": ["r²SCAN single point with independent-particle optics (5 atoms, 512 k-points, 77 bands, k·p interpolation between the k-points): 66 s on 4 vCPUs (AMD EPYC)."]}}